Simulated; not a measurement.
{"formula": "CuSO4·3H2O", "space_group": "Cc", "property": "relaxed structure and formation energy", "method": {"name": "r²SCAN", "program": "dft", "known_error": "On oxides and halides in our tests, it missed measured formation enthalpies by 0.07 eV per atom and volumes by 1% on average. Its competing phases and elements may have used one too. Put on one zero, their energies agreed within 0.13 meV per atom in nine of ten, but about one magnetic run in fifty ended in another state."}, "notes": ["The hull is built from a list of measured and predicted phases of these elements, in the same method. Most of those were relaxed by a learned potential and then loosely by DFT, which in a few left the potential's cell as it was.", "In our tests the cohesive energies of 22 transition metals missed by 0.4 eV per atom on average, and a compound carries its elements' errors in proportion.", "The formation energy leaves out zero-point energy, which matters with so much hydrogen.", "A label such as H1 counts that element's sites, in the structure's order.", "The formation energy is relative to fcc Cu, H₂ molecules, orthorhombic S₈ and O₂ molecules.", "Our list of phases has no other structure of this formula, so none was compared.", "r²SCAN can choose the wrong magnetic order, or give one to a crystal that really has none."], "caution": "Some of these results are doubtful; see the notes after them.", "structure": {"cell": {"a": 5.506, "b": 13.119, "c": 7.347, "beta": 96.1}, "sites": [["Cu", "4a", 0, 0.1349, 0], ["H", "4a", 0.0591, 0.3329, 0.5271], ["H", "4a", 0.0843, 0.1028, 0.3506], ["H", "4a", 0.1982, 0.3103, 0.7235], ["H", "4a", 0.2378, 0.1964, 0.2873], ["H", "4a", 0.345, 0.0829, 0.79], ["H", "4a", 0.3808, 0.0295, 0.9841], ["S", "4a", 0.2411, 0.3866, 0.083], ["O", "4a", 0.0227, 0.446, 0.1175], ["O", "4a", 0.1718, 0.1295, 0.2503], ["O", "4a", 0.1785, 0.3049, 0.9487], ["O", "4a", 0.2117, 0.3061, 0.5905], ["O", "4a", 0.3119, 0.0912, 0.9184], ["O", "4a", 0.337, 0.3338, 0.2575], ["O", "4a", 0.4293, 0.4543, 0.0198]], "relaxed_in": "r²SCAN", "before_relaxation": {"source": "a measured one from the Crystallography Open Database", "space_group": "Cc", "cell": {"a": 5.571, "b": 12.975, "c": 7.375, "beta": 96.45}, "sites": [["Cu", "4a", 0, 0.1351, 0], ["H", "4a", 0.0627, 0.321, 0.5077], ["H", "4a", 0.0767, 0.103, 0.3487], ["H", "4a", 0.2007, 0.307, 0.7237], ["H", "4a", 0.2567, 0.192, 0.2917], ["H", "4a", 0.3407, 0.088, 0.7937], ["H", "4a", 0.3727, 0.0273, 0.9827], ["S", "4a", 0.2376, 0.387, 0.0834], ["O", "4a", 0.0215, 0.4456, 0.1187], ["O", "4a", 0.1664, 0.1286, 0.2517], ["O", "4a", 0.1746, 0.3042, 0.9497], ["O", "4a", 0.2131, 0.3057, 0.5902], ["O", "4a", 0.3064, 0.0905, 0.9177], ["O", "4a", 0.3391, 0.335, 0.256], ["O", "4a", 0.4188, 0.4561, 0.0177]]}}, "values": {"formation_energy_eV_per_atom": -1.135, "energy_above_hull_meV_per_atom": 0, "cohesive_energy_eV_per_atom": 3.85, "band_gap_eV": 1.53, "gap_is_direct": false, "least_direct_gap_eV": 1.58, "density_g_per_cm3": 2.69, "volume_Å3_per_atom": 8.8, "magnetic_order": "ferromagnetic", "kind_of_order_is_decided_in_this_method": false, "net_moment_μB_per_formula_unit": 1.0, "dimensions_of_bonding": 3, "is_polar": true, "nearest_neighbours_Å": {"H–O": 0.98, "S–O": 1.47, "Cu–O": 1.95}, "neighbours": {"Cu": "6 O (4 at 1.95 to 1.98 and 2 at 2.41 to 2.48 Å) [CuO₆ octahedron, uneven bonds, angles 80 to 103°]", "H1 and H4": "1 O at 0.98 Å, facing 1 O at 1.80 to 1.90 Å (O–H···O 157 to 167°)", "H2, H3, H5 and H6": "1 O at 0.99 to 1.00 Å, facing 1 O at 1.62 to 1.75 Å (O–H···O 155 to 175°)", "S": "4 O (1 at 1.47, 2 at 1.48 and 1 at 1.50 Å)", "O1": "1 S at 1.48 Å", "O2, O4 and O5": "2 H at 0.98 to 1.00 Å (106 to 108° apart) and 1 Cu at 1.95 to 1.98 Å", "O3 and O7": "1 S at 1.47 to 1.48 Å and 1 Cu at 2.41 to 2.48 Å (S–O–Cu 128 to 137°)", "O6": "1 S at 1.50 Å and 1 Cu at 1.95 Å (S–O–Cu 140°)"}, "lowest_mixture_of_other_formulas": [{"formula": "CuSO4·5H2O", "space_group": "P-1", "share_of_atoms": 0.7, "formation_energy_eV_per_atom": -1.11, "structure_is_from": "the Materials Project"}, {"formula": "CuSO4·H2O", "space_group": "P-1", "share_of_atoms": 0.3, "formation_energy_eV_per_atom": -1.187, "structure_is_from": "the Materials Project"}], "energy_above_that_mixture_meV_per_atom": -2}, "measured": ["Measured at 100 K: a = 5.571 Å, b = 12.975 Å, c = 7.375 Å and β = 96.45° (Ibrahim and Boeré, New Journal of Chemistry, 2022; COD 7061267). The relaxed volume is 0.4% smaller. In the measured cell, the relaxed fractional coordinates put every atom but H within 0.05 Å of its measured place, and every H within 0.22 Å. A measured place of H is often rough, above all where it was found with X-rays, which hardly see H and put it too near the atom that it is bonded to.", "The measured enthalpy of formation is −1.164 eV per atom, at 298 K, taken here to be of the form with space group Cc (quoted by Hemingway et al., 2002).", "A measured enthalpy of formation is usually for about 298 K, and from the elements in their standard states. It includes zero-point motion and the heat that the compound and its elements take up from 0 K, which a calculated formation energy leaves out.", "Measured: density 2.68 g/cm³ (bonattite, calculated from unit cell, X-ray).", "Measured: density 2.66 g/cm³ (monoclinic).", "Measured: density 2.663 g/cm³ (bonattite, measured specific gravity).", "Measured: formation enthalpy -1685 kJ/mol for CuH6SO7 (at 298 K).", "Measured: formation enthalpy -1684.3 kJ/mol for CuSO4(H2O)3 (bonattite, 298.15 K).", "Measured: volume 8.83 Å³/atom (100 K, diffraction).", "Measured: volume 8.85 Å³/atom (diffraction)."], "notes_on_the_results": {"notes": ["DFT reaches this structure both by itself and after a learned potential has taken the relaxation's first steps. No distortion of lower symmetry was looked for, except any that an order of spins or orbitals brings, so the crystal may be unstable against one.", "Another state ties with parallel spins, which are shown by convention.", "The lowest orders that were compared lie within 1 meV per magnetic atom of each other, so in this method the crystal would order only below about 10 K, if at all, unless other pairs of spins couple more strongly.", "Through its 6 O, Cu shares corners with 3 S. Through its 4 O, S shares corners with 3 Cu.", "The relaxed crystal is itself among the listed phases, one from the Materials Project, and the Materials Project or the COD lists a sample in its space group.", "The magnetic order is undecided, since the lowest states are too close to rank with confidence.", "The gap depends on the order: in r²SCAN and on the same k-points, another state, with opposed spins and no net moment, has a gap that is 0.16 eV wider.", "The band gap is indirect, from the zone-boundary point k = (0, 1, 0) to a point near k = (0.59, 0, −0.48). Both edges of the gap belong to the minority spin. The least direct gap within one spin lies at a point near k = (0.11, 1, −0.38). Here k is in the reciprocal axes of the conventional cell.", "Without a U, the gap in r²SCAN of a compound with moments on an open d shell can be several times too narrow."]}, "run_times": {"relaxation_and_ground_state": ["The learned potential PET-MAD, first guess at the structure, which DFT may not use (30 atoms): 18 s on 4 vCPUs (AMD EPYC).", "r²SCAN single point, 15 runs (spin-polarised): from 6 s (30 atoms, 48 k-points, light settings) to 21 s (60 atoms, 24 k-points, light settings) on 16 vCPUs (AMD EPYC), summing to 3.2 min.", "r²SCAN single point (30 atoms, 45 k-points, light settings): 12 s on 4 vCPUs (AMD EPYC).", "r²SCAN relaxation, 6 runs (spin-polarised): from 18 s (30 atoms, 24 k-points, 8 steps) to 87 s (60 atoms, 96 k-points, 2 steps) on 16 vCPUs, summing to 4.5 min.", "r²SCAN single point with band energies, 2 runs (30 atoms, 192 k-points, spin-polarised): 29 s (bands at 51 k-points) and 49 s (bands at 97 k-points) on 16 vCPUs (AMD EPYC).", "Together these used 2.4 vCPU-hours."]}}